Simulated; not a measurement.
{"formula": "GeMoO4", "space_group": "I4_1md", "property": "surface energy and work function", "of": {"face": "(1 1 0)", "termination": "2 O, with GeMo at 0.88 Å beneath it as cut"}, "method": {"name": "r²SCAN on a slab", "program": "dft", "known_error": "In our r²SCAN tests on four faces of Fe and Ni, work functions were 0.25 to 1.0 eV too low, and Fe's mean surface energy matched measurement; other magnets' are untested."}, "notes": ["The slab was started in the crystal's magnetic order, and no other was tried at the face.", "The surface stress is rough: in our test on one face of a metal, it went from 0.8 to 1.9 N/m with the mesh and the thickness.", "The moments are sizes, for each element's outermost atoms, however deep those lie. Each is within a sphere whose radius is about 0.4 of its atom's shortest bond, so a change in that bond at the face changes the value by that alone.", "The cut breaks 7.3 Ge–O (1.95 Å) and 7.3 Mo–O (1.97 Å) bonds per nm², for the two new faces together.", "The slab's atoms weren't shaken in DFT, so any distortion that orders the orbitals at the face may have been missed. In our tests with a U on six faces whose ions have a choice of orbitals, shaking lowered two surface energies, by 12 and 23%.", "The slab is bare and stoichiometric. A learned potential (PET-OMat) chose its cut and starting positions, from which r²SCAN relaxed it. A reconstruction may have been missed, and no other thickness was tried.", "The remaining notes are on the crystal's structure and ground state.", "Without a U, r²SCAN can turn an insulating oxide or halide with moments into a metal.", "r²SCAN can give a metal moments that are too large, or that the real one lacks, and can choose the wrong order."], "caution": "Some of these results are doubtful; see the notes after them.", "values": {"surface_energy_J_per_m2": 1.4, "work_function_eV": 5.51, "tensile_surface_stress_averaged_over_directions_N_per_m": 1.5, "outer_atoms_move_out_from_slab_middle_A": {"O": {"least": 0.01, "greatest": 0.14}}, "moment_within_spheres_of_topmost_atoms_μB": {"Mo": 0.83}, "their_moment_within_spheres_in_the_crystal_μB": {"Mo": 1.09}}, "structure": {"cell": {"a": 6.395, "c": 6.098}, "sites": [["Ge", "4a", 0, 0, 0], ["Mo", "4a", 0, 0, 0.4977], ["O", "8b", 0, 0.3047, 0.016], ["O", "8b", 0, 0.3077, 0.4873]], "relaxed_in": "r²SCAN", "starting_structure": "a calculated one from the Alexandria database", "slab": {"atoms": 36, "thickness_A": 13.6, "surface_cell": {"a": 5.45, "b": 5.45, "gamma": 112.0}}}, "ground_state": {"method": "r²SCAN", "program": "dft", "energy_above_hull_meV_per_atom": 83, "magnetic_order": "ferromagnetic"}, "notes_on_the_results": {"notes": ["In r²SCAN+U (U = 2.7 eV on Mo) the crystal has a gap of 0.42 eV. Here it's relaxed and cut without the U, which our slabs keep only for closed shells, or for magnets with a clear gap. The slab's d or f electrons may still have settled in other orbitals than the crystal's, which isn't checked directly.", "Another cut of this face gives 1.42 J/m²."]}, "run_times": {"this_property": ["The learned potential PET-OMat, first guess at the structure, which DFT may not use (12 atoms): 10 s on 4 vCPUs (AMD EPYC).", "The learned potential PET-OMat, screening and relaxations of candidate slabs, 3 runs (at most 96 atoms): from 86 s (1 face) to 5.8 min (13 faces) on 16 vCPUs (AMD EPYC), summing to 9.0 min.", "r²SCAN relaxation in a fixed cell, 4 runs (spin-polarised, cell with vacuum): from 96 s (36 atoms, 49 k-points, 9 steps) to 2.2 min (36 atoms, 49 k-points, 7 steps) on 16 vCPUs (AMD EPYC), summing to 7.8 min.", "r²SCAN single point, 7 runs (spin-polarised): from 51 s (12 atoms, 1,500 k-points) to 2.5 min (36 atoms, 100 k-points, cell with vacuum) on 16 vCPUs (AMD EPYC), summing to 12 min.", "r²SCAN single point with band energies (36 atoms, 100 k-points, bands at 38 k-points, spin-polarised, cell with vacuum): 2.9 min on 16 vCPUs (AMD EPYC).", "Together these used 8.4 vCPU-hours.", "These runs were for 4 cuts of its faces together."]}}